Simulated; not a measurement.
{"formula": "Y2BiF11", "space_group": "Ibam", "property": "electric field gradients and quadrupole couplings", "method": {"name": "r²SCAN", "program": "dft", "known_error": "In our tests on 74 crystals, 83 quadrupole couplings of various elements lay typically 10% from the measured ones, and within 25% four times in five, though small ones can be far off."}, "notes": ["The gradients are for atoms at rest. Vzz is the tensor's principal value of largest size. A coupling is the size of eQVzz/h, for the isotope's tabulated quadrupole moment Q (Stone, IAEA, INDC(NDS)-0833, 2021, and for Bi arXiv:2503.19488). A site's number counts its element's sites in the structure's order. The gradients are calculated with harder PAW data than usual, which can change the gradients at elements other than Bi by about a tenth.", "Spin–orbit coupling is left out, which can move the gradients at and beside Bi. In our tests it moved some heavy elements' by next to nothing, and Bi's in Bi₂Se₃ by over half.", "The remaining notes are on the crystal's structure and ground state.", "The gap of a halide in r²SCAN is typically 25 to 35% too narrow, by our tests."], "caution": "Some of these results are doubtful; see the notes after them.", "structure": {"cell": {"a": 7.938, "b": 10.213, "c": 10.694}, "sites": [["Y", "8j", 0.1362, 0.3182, 0], ["Bi", "4a", 0, 0, 0.25], ["F", "4d", 0.5, 0, 0], ["F", "8j", 0.1291, 0.7209, 0], ["F", "16k", 0.0919, 0.1637, 0.1504], ["F", "16k", 0.2049, 0.064, 0.3585]], "relaxed_in": "r²SCAN", "starting_structure": "a calculated one from the Alexandria database"}, "values": {"sites": {"Y": {"Vzz_1e21_V_per_m2": -15.9, "asymmetry": 0.99}, "Bi": {"Vzz_1e21_V_per_m2": 13.9, "asymmetry": 0.01, "Vzz_axis": "along c", "isotope": "209Bi", "quadrupole_coupling_size_MHz": 142, "highest_NQR_line_MHz": 23.6}, "F1": {"Vzz_1e21_V_per_m2": -5.78, "asymmetry": 0.83}, "F2": {"Vzz_1e21_V_per_m2": 4.79, "asymmetry": 0.53}, "F3": {"Vzz_1e21_V_per_m2": 17.0, "asymmetry": 0.18}, "F4": {"Vzz_1e21_V_per_m2": 17.3, "asymmetry": 0.15}}}, "ground_state": {"method": "r²SCAN", "program": "dft", "energy_above_hull_meV_per_atom": 73, "magnetic_order": "none"}, "notes_on_the_results": {"notes": ["By Löwdin's projections, Bi's p orbital along the axis of Vzz holds 0.45 electrons, and the two across it 0.46 each on average. These counts move charge from anions to cations, so they compare only between sites with like neighbours, and to about 0.03 electron. In our tests an imbalance of under 0.2 electron followed the gradient poorly.", "Where the asymmetry is near 1, Vzz's sign and axis say little."]}, "run_times": {"this_property": ["r²SCAN single point with electric field gradients (28 atoms, 96 k-points, 800 eV cutoff): 28 s on 16 vCPUs (AMD EPYC).", "r²SCAN single point (28 atoms, 96 k-points): 15 s on 16 vCPUs (AMD EPYC).", "Together these used 11 vCPU-minutes."]}}